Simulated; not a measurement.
{"formula": "Ni(BF4)2", "space_group": "C2/c", "property": "magnetic ground state among collinear orders", "method": {"name": "r²SCAN+U+rVV10 (U = 2.4 eV on Ni)", "program": "dft", "known_error": "On oxides and halides with a U in our tests, it told rightly whether a magnet has a net moment or is an antiferromagnet in 158 of 184, missed measured ordered moments by 0.3 μB on average, and gave an order to 10 of 11 that really have none. Its competing phases and elements may have used one too. Put on one zero, their energies agreed within 0.13 meV per atom in nine of ten, but about one magnetic run in fifty ended in another state."}, "notes": ["The moments are spins alone, and a site's is that within a sphere whose radius is about 0.4 of its atom's shortest bond.", "In our tests on five chlorides and bromides, the gap in r²SCAN with a U was up to 1.5 eV too narrow. We have tested no fluoride, whose gap may be several eV too narrow."], "caution": "Some of these results are doubtful; see the notes after them.", "structure": {"cell": {"a": 11.914, "b": 6.277, "c": 8.919, "beta": 130.27}, "sites": [["Ni", "4e", 0, 0.0021, 0.25], ["B", "8f", 0.0944, 0.2526, 0.543], ["F", "8f", 0.051, 0.2352, 0.1449], ["F", "8f", 0.0852, 0.2235, 0.6928], ["F", "8f", 0.1658, 0.0712, 0.5392], ["F", "8f", 0.1591, 0.4375, 0.5639]], "relaxed_in": "r²SCAN+U+rVV10 (U = 2.4 eV on Ni)", "starting_structure": "a calculated one from the Alexandria database"}, "values": {"magnetic_order": "ferromagnetic", "kind_of_order_is_decided_in_this_method": false, "net_moment_μB_per_formula_unit": 2.0, "magnetisation_T": 0.18, "site_moments_μB": {"Ni": 1.76}}, "ground_state": {"method": "r²SCAN+U+rVV10", "program": "dft", "energy_above_hull_meV_per_atom": 18}, "notes_on_the_results": {"notes": ["The lowest orders that were compared lie within 1 meV per magnetic atom of each other, so in this method the crystal would order only below about 10 K, if at all, unless other pairs of spins couple more strongly.", "The magnetic order is undecided, since the lowest states are too close to rank with confidence. One of them has opposed spins and no net moment, and the values are for another.", "This is the lowest state found from 16 collinear starts. With the full k-points, and relaxed only where that promised a gain, the best other state, in which the share of Ni–Ni pairs that are opposed is all at 4.46 Å, all at 5.54 Å and none at 6.73 Å, lies within 0.1 meV per Ni of it. The gap depends on the order: in r²SCAN+U+rVV10 and on the same k-points, another state, with opposed spins and no net moment, has a gap that is 0.08 eV wider."]}}